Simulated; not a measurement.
{"formula": "BP", "crystal": "BP", "space_group": "F-43m", "property": "how much a point defect lowers the lattice thermal conductivity", "of": {"defect": "F on P's site", "site": "4c (0.25, 0.25, 0.25)", "charge": 0, "unpaired_electrons": 0, "guest's_distance_from_that_site_in_r²SCAN_Å": 0.59, "masses_amu": {"F": 19.0, "P": 31.0}, "1e20_per_cm3_as_percent_of_the_atoms": 0.12}, "series": ["Defects on P's site in BP, at a charge of 0, as scatterers of heat", "F on P's site in BP, at each charge, as a scatterer of heat", "F on P's site in different crystals, at a charge of 0, as a scatterer of heat"], "method": {"programs": "VASP 6.6.1 for the forces, phono3py 4.13 for three-phonon scattering and the Boltzmann equation, FourPhonon 1.3 for four-phonon scattering, and our own scripts for the sum over the three lowest branches, isotope scattering (by Tamura's formula), relaxations, force constants and T-matrix", "steps": ["The defect's spin and starting structure were taken from a separate search of ours in VASP, among several structures. By that search's energies in r²SCAN, set against HSE06's band edges, this is its stable charge for Fermi levels from 0.84 to 1.72 eV above the valence-band top, in a gap of 1.96 eV.", "It was relaxed in r²SCAN in supercells of 64 and 216 sites, and from r²SCAN's structure in HSE06 and in PBEsol in 64, each at that method's own lattice constants. Since one k-point can distort a defect in the small supercell, r²SCAN relaxed it there with 4 symmetric ones, and the force that one alone then leaves was taken out of the other two methods' relaxations. Its distances and stretching constants are given for the large supercell in r²SCAN, and for the small one in the other two.", "In each of those, force constants were calculated for the guest and its first neighbours, and for any far-moved or spin-bearing atoms and their neighbours, by moves of ±0.02 Å, with symmetry used for equivalent atoms. In r²SCAN's small supercell that was done for the nearest 17 atoms, out to about the second neighbours, and every method takes the outer ones' part from there. HSE06 and PBEsol take the change from the small supercell to the large one from r²SCAN. Further out, to about 9 Å, the change in the force constants comes from the defect's strain and the pure crystal's third-order constants.", "Each phonon's rate of scattering is the T-matrix's, which holds to all orders for one defect in an endless crystal (after Mingo and others, 2010). It's averaged over the defect's orientations, multiplied by the concentration, and added to the phonon's other rates. A rate that is given for a frequency is a weighted mean over the phonons within about 12% of it, each scaled to it as the fourth power (or within about 20% and as the square, for the pure crystal's). So near a sharp resonance it can be far from the rate at that very frequency. Mass and bonds interfere, so their separate parts don't add up to the whole. A resonance here is a frequency at which one scattering channel's phase shift rises through an odd multiple of π/2, where that channel scatters as strongly as it can. It may be sharp or very broad, and is counted only if the shift goes on by at least 0.1π before it falls back. The shifts are found with the crystal's spectrum smoothed over about 0.2% of its highest frequency, so a resonance that needs a sharper feature of that spectrum, such as a flat band's edge, isn't counted. In 200 tests on coarser grids of frequencies and wavevectors, 96% gave the same result within 3%. In the others the lowest resonance moved by up to 60%, or was found on only one grid.", "The pure crystal was relaxed in each method, at 0 K and with no thermal expansion. HSE06's was relaxed in r²SCAN with the hybrid's change in the forces and stress added, as found in a supercell of 64 atoms.", "Its harmonic force constants come from moving each atom by ±0.02 Å, in r²SCAN in a supercell of 216 atoms. HSE06's and PBEsol's are those, plus the method's own difference from r²SCAN in 64 atoms. Each supercell has one k-point, away from Γ, and a cutoff of 420 eV. The dipoles' long-range part has VASP's Born charges in PBEsol, and the electronic permittivity in r²SCAN from our DFT code.", "Its third- and fourth-order constants were fitted to the forces in small, randomly shaken supercells, in r²SCAN and in PBEsol. HSE06 has no fit of its own. It takes r²SCAN's, with the third order multiplied by 1.04, the ratio of the two methods' cubic forces in one shaken supercell.", "The conductivity is the lattice's alone, with three-phonon, four-phonon and natural isotope scattering, and is a mean over directions unless one is named. Relaxation times were summed over a mesh of 29,791 wavevectors, except in the three lowest branches, which our own script summed over 6,000 distinct ones that crowd towards Γ. There the three- and four-phonon rates are interpolated, with the three-phonon ones near Γ calculated on meshes two and four times as fine. For longer waves than were calculated, both are taken to fall as the square of the frequency. What the full solution of the Boltzmann equation adds to the relaxation times' result was taken from a mesh of 9,261 wavevectors, and the tunnelling between branches was added."], "known_error": "This method missed our pass mark against measurements at 300 K. For 11 impurities that give few free carriers, r²SCAN's added thermal resistivity is typically off by a factor of 1.6, either way, where the mark was 1.5. The worst three are off by 2.5 to 3, and the conductivity itself typically by 22%. Of 21 pairs of their samples that differ clearly, 15 are in the right order. A twelfth impurity gave no result. The change in the force constants is cut off beyond the nearest atoms, in every method alike. Against r²SCAN's own forces for a frozen sound wave, on ten dopants, that put the bonds' part of the scattering off by about 10% in the middle of the acoustic band, and by a typical factor of 1.5 (2.7 at worst) at the lowest frequencies tested, either way. Against published calculations of 12 defects, r²SCAN's added resistivity is within 40% for nine. For three shallow dopants it's about two to four times smaller than theirs, which we haven't explained."}, "results": {"r²SCAN": {"mean_conductivity_at_300_K_W_per_m_K": {"pure": 452, "1e17 per cm³": 447, "1e18 per cm³": 419, "1e19 per cm³": 305, "1e20 per cm³": 132, "1e21 per cm³": 47.8}, "defects_per_cm3_that_lower_it_by": {"a tenth": 1.5e+18, "half": 2.7e+19}, "with_1e20_defects_per_cm3": {"fall_at_300_K_percent": 71, "added_thermal_resistivity_at_300_K_m_K_per_kW": 5.3, "conductivity_at_300_K_with_part_of_the_scattering_W_per_m_K": {"the change of mass alone": 388, "the change of the bonds alone": 126}, "other_conductivities_W_per_m_K": {"at 200 K": {"pure": 903, "with_defects": 215}, "at 400 K": {"pure": 297, "with_defects": 102}, "at 600 K": {"pure": 177, "with_defects": 75.5}, "with boundaries that limit free paths to 20 nm, at 300 K": {"pure": 34.1, "with_defects": 24.3}, "with boundaries that limit free paths to 100 nm, at 300 K": {"pure": 105, "with_defects": 48.1}, "with boundaries that limit free paths to 1000 nm, at 300 K": {"pure": 272, "with_defects": 76.4}}, "below_which_half_of_the_heat_is_carried_by_relaxation_times_at_300_K": {"frequency_THz": {"pure": 5.7}, "free_path_nm": {"pure": 540}}, "mean_scattering_rates_of_phonons_at_300_K_per_ns": {"1.5 THz": {"by_the_defects": 0.23, "by_their_mass_alone": 0.0051, "by_their_bonds_alone": 0.24, "in_the_pure_crystal": 2.3}, "2 THz": {"by_the_defects": 0.81, "by_their_mass_alone": 0.016, "by_their_bonds_alone": 0.95, "in_the_pure_crystal": 4.8}, "3 THz": {"by_the_defects": 6.4, "by_their_mass_alone": 0.084, "by_their_bonds_alone": 21, "in_the_pure_crystal": 7.2}, "4 THz": {"by_the_defects": 140, "by_their_mass_alone": 0.28, "by_their_bonds_alone": 100, "in_the_pure_crystal": 6.8}, "6 THz": {"by_the_defects": 110, "by_their_mass_alone": 1.8, "by_their_bonds_alone": 130, "in_the_pure_crystal": 15}, "8 THz": {"by_the_defects": 130, "by_their_mass_alone": 8.9, "by_their_bonds_alone": 130, "in_the_pure_crystal": 36}}}, "lowest_resonance": {"frequency_THz": 4.4}, "the_guest's_neighbours": [{"to": "1 B", "distance_Å": 1.45, "stretching_constant_eV_per_Å2": 14.2}, {"to": "3 B", "distance_Å": 2.46, "stretching_constant_eV_per_Å2": 0.2}], "P's_neighbours_in_the_pure_crystal": [{"to": "4 B", "distance_Å": 1.96, "stretching_constant_eV_per_Å2": 9.3}], "principal_stiffnesses_against_moving_that_atom_alone_eV_per_Å2": {"F": [3.1, 3.1, 19.1], "P in the pure crystal": [23.3, 23.3, 23.3]}}, "HSE06": {"mean_conductivity_at_300_K_W_per_m_K": {"pure": 513, "1e17 per cm³": 508, "1e18 per cm³": 473, "1e19 per cm³": 332, "1e20 per cm³": 137, "1e21 per cm³": 49.1}, "defects_per_cm3_that_lower_it_by": {"a tenth": 1.4e+18, "half": 2.3e+19}, "with_1e20_defects_per_cm3": {"fall_at_300_K_percent": 73, "added_thermal_resistivity_at_300_K_m_K_per_kW": 5.3, "conductivity_at_300_K_with_part_of_the_scattering_W_per_m_K": {"the change of mass alone": 433, "the change of the bonds alone": 132}, "other_conductivities_W_per_m_K": {"at 200 K": {"pure": 1010, "with_defects": 220}, "at 400 K": {"pure": 339, "with_defects": 107}, "at 600 K": {"pure": 202, "with_defects": 79.4}, "with boundaries that limit free paths to 20 nm, at 300 K": {"pure": 35.3, "with_defects": 25.0}, "with boundaries that limit free paths to 100 nm, at 300 K": {"pure": 112, "with_defects": 49.5}, "with boundaries that limit free paths to 1000 nm, at 300 K": {"pure": 305, "with_defects": 77.4}}, "below_which_half_of_the_heat_is_carried_by_relaxation_times_at_300_K": {"frequency_THz": {"pure": 5.9}, "free_path_nm": {"pure": 550}}, "mean_scattering_rates_of_phonons_at_300_K_per_ns": {"1.5 THz": {"by_the_defects": 0.27, "by_their_mass_alone": 0.0049, "by_their_bonds_alone": 0.3, "in_the_pure_crystal": 2.2}, "2 THz": {"by_the_defects": 0.99, "by_their_mass_alone": 0.016, "by_their_bonds_alone": 1.2, "in_the_pure_crystal": 4.2}, "3 THz": {"by_the_defects": 9.3, "by_their_mass_alone": 0.082, "by_their_bonds_alone": 81, "in_the_pure_crystal": 6.2}, "4 THz": {"by_the_defects": 310, "by_their_mass_alone": 0.27, "by_their_bonds_alone": 48, "in_the_pure_crystal": 6.6}, "6 THz": {"by_the_defects": 110, "by_their_mass_alone": 1.7, "by_their_bonds_alone": 130, "in_the_pure_crystal": 12}, "8 THz": {"by_the_defects": 130, "by_their_mass_alone": 8.7, "by_their_bonds_alone": 130, "in_the_pure_crystal": 32}}}, "lowest_resonance": {"frequency_THz": 4.1}, "the_guest's_neighbours": [{"to": "1 B", "distance_Å": 1.44, "stretching_constant_eV_per_Å2": 15.6}, {"to": "3 B", "distance_Å": 2.44, "stretching_constant_eV_per_Å2": 0.1}], "P's_neighbours_in_the_pure_crystal": [{"to": "4 B", "distance_Å": 1.96, "stretching_constant_eV_per_Å2": 10.1}], "principal_stiffnesses_against_moving_that_atom_alone_eV_per_Å2": {"F": [3.0, 3.0, 20.5], "P in the pure crystal": [24.1, 24.1, 24.1]}}, "PBEsol": {"mean_conductivity_at_300_K_W_per_m_K": {"pure": 475, "1e17 per cm³": 470, "1e18 per cm³": 438, "1e19 per cm³": 309, "1e20 per cm³": 133, "1e21 per cm³": 48.8}, "defects_per_cm3_that_lower_it_by": {"a tenth": 1.4e+18, "half": 2.3e+19}, "with_1e20_defects_per_cm3": {"fall_at_300_K_percent": 72, "added_thermal_resistivity_at_300_K_m_K_per_kW": 5.4, "conductivity_at_300_K_with_part_of_the_scattering_W_per_m_K": {"the change of mass alone": 405, "the change of the bonds alone": 126}, "other_conductivities_W_per_m_K": {"at 200 K": {"pure": 938, "with_defects": 218}, "at 400 K": {"pure": 314, "with_defects": 102}, "at 600 K": {"pure": 187, "with_defects": 74.6}, "with boundaries that limit free paths to 20 nm, at 300 K": {"pure": 33.5, "with_defects": 23.7}, "with boundaries that limit free paths to 100 nm, at 300 K": {"pure": 104, "with_defects": 46.5}, "with boundaries that limit free paths to 1000 nm, at 300 K": {"pure": 280, "with_defects": 74.1}}, "below_which_half_of_the_heat_is_carried_by_relaxation_times_at_300_K": {"frequency_THz": {"pure": 5.5}, "free_path_nm": {"pure": 600}}, "mean_scattering_rates_of_phonons_at_300_K_per_ns": {"1.5 THz": {"by_the_defects": 0.28, "by_their_mass_alone": 0.0056, "by_their_bonds_alone": 0.29, "in_the_pure_crystal": 2.5}, "2 THz": {"by_the_defects": 0.97, "by_their_mass_alone": 0.018, "by_their_bonds_alone": 1.1, "in_the_pure_crystal": 4.5}, "3 THz": {"by_the_defects": 7.8, "by_their_mass_alone": 0.093, "by_their_bonds_alone": 27, "in_the_pure_crystal": 5.9}, "4 THz": {"by_the_defects": 160, "by_their_mass_alone": 0.31, "by_their_bonds_alone": 91, "in_the_pure_crystal": 6.4}, "6 THz": {"by_the_defects": 120, "by_their_mass_alone": 2.2, "by_their_bonds_alone": 120, "in_the_pure_crystal": 13}, "8 THz": {"by_the_defects": 130, "by_their_mass_alone": 10, "by_their_bonds_alone": 130, "in_the_pure_crystal": 41}}}, "lowest_resonance": {"frequency_THz": 4.3}, "the_guest's_neighbours": [{"to": "1 B", "distance_Å": 1.46, "stretching_constant_eV_per_Å2": 12.5}, {"to": "3 B", "distance_Å": 2.41, "stretching_constant_eV_per_Å2": -0.2}], "P's_neighbours_in_the_pure_crystal": [{"to": "4 B", "distance_Å": 1.96, "stretching_constant_eV_per_Å2": 9.5}], "principal_stiffnesses_against_moving_that_atom_alone_eV_per_Å2": {"F": [2.9, 2.9, 16.7], "P in the pure crystal": [22.4, 22.4, 22.4]}}}, "agreement": "At 300 K, 1e20 of these defects per cm³ lower the mean conductivity by 71% in r²SCAN, 73% in HSE06 and 72% in PBEsol. So the methods agree closely on the added resistivity, whose largest value is 1.02 times the smallest. Beside that of the P that it replaces, the guest's mean stiffness is 64% lower in r²SCAN, 63% lower in HSE06 and 66% lower in PBEsol. In every method the change of the bonds alone scatters more than that of mass. The lowest resonance is at 4.4 THz in r²SCAN, 4.1 THz in HSE06 and 4.3 THz in PBEsol.", "structure": {"host": {"cell_in_Å": {"r²SCAN": {"a": 4.532}, "HSE06": {"a": 4.516}, "PBEsol": {"a": 4.521}}, "sites_in_r²SCAN": [["B", "4a", 0.0, 0.0, 0.0], ["P", "4c", 0.25, 0.25, 0.25]], "starting_structure": "a measured one from the Crystallography Open Database"}, "the_guest's_place_in_r²SCAN_as_fractions_of_the_cell": [0.325, 0.175, 0.325], "nearby_atoms_in_r²SCAN_in_Å_from_the_guest_with_x_along_a_and_y_in_the_plane_of_a_and_b": [["F", 0.0, 0.0, 0.0], ["B", 0.84, -0.84, 0.84], ["B", -1.62, -0.92, -1.62], ["B", -1.62, 1.62, 0.92], ["B", 0.92, 1.62, -1.62], ["P", 1.95, 0.33, 1.95], ["P", -0.33, -1.95, 1.95], ["P", 1.95, -1.95, -0.33], ["P", 1.92, 2.6, -0.33], ["P", -2.6, -1.92, -0.33], ["P", -0.33, -1.92, -2.6], ["P", 1.92, 0.33, -2.6], ["P", -2.6, 0.33, 1.92], ["P", -0.33, 2.6, 1.92], ["B", 3.06, 1.47, 0.8], ["B", -1.47, -3.06, 0.8], ["B", 0.8, -3.06, -1.47], ["B", 3.06, -0.8, -1.47], ["B", -1.47, -0.8, 3.06], ["B", 0.8, 1.47, 3.06]]}, "notes": {"on all the methods": ["These values are for this defect alone, spread at random, with no clusters or precipitates. The higher concentrations may be far more than the crystal can dissolve.", "In r²SCAN the guest has moved 0.6 Å off the site of the P that it replaces, so it isn't a plain substitution.", "Spin–orbit coupling is left out.", "In r²SCAN, the added resistivity at 1e20 per cm³ changes by 0.34% without the finest mesh of wavevectors, by relaxation times, and by 5.7% if the second neighbours' own force constants come from the strain alone.", "In the small supercell, one k-point leaves a force of up to 0.14 eV/Å in r²SCAN on the structure that was relaxed with several. So the defect feels its periodic images strongly there, and the other methods' differences from r²SCAN are less sure.", "The pure crystal's own force constants and scattering rates were calculated once beforehand, in 77 core-hours, which the runs below leave out."], "on r²SCAN": ["Left free, it lost some of the symmetry of r²SCAN's structure in the small supercell, but gained under 1 meV by that. The single k-point lacks that symmetry too and is the likely cause, so it was relaxed again with the symmetry held, and that is the structure used."], "on PBEsol": ["Left free, it lost some of the symmetry of r²SCAN's structure in the small supercell, but gained under 1 meV by that. The single k-point lacks that symmetry too and is the likely cause, so it was relaxed again with the symmetry held, and that is the structure used."]}, "run_times": ["r²SCAN relaxation in VASP (64 atoms): 137 s on 32 vCPUs (AMD EPYC).", "r²SCAN relaxation in VASP, 3 runs (64 to 216 atoms): 41 to 865 s each on 16 vCPUs (AMD EPYC, Intel Xeon).", "r²SCAN force constants in VASP, 4 runs (64 to 216 atoms): 595 to 1,911 s each on 16 vCPUs (AMD EPYC, Intel Xeon).", "the change in the force constants, and the supercell's stability, 4 runs: 2 s each on 4 vCPUs (AMD EPYC).", "the change in the force constants, matched between the supercells, 3 runs: 1 to 2 s each on 4 vCPUs (Intel Xeon).", "the T-matrix, and the Boltzmann equation in phono3py, 3 runs: 289 to 468 s each on 16 vCPUs (AMD EPYC, Intel Xeon).", "the scattering's phase shifts, for any resonances, 3 runs: 72 to 90 s each on 16 vCPUs (AMD EPYC, Intel Xeon).", "HSE06 relaxation in VASP (64 atoms): 168 s on 16 vCPUs (Intel Xeon).", "HSE06 force constants in VASP (64 atoms): 1,279 s on 16 vCPUs (AMD EPYC).", "PBEsol relaxation in VASP, 2 runs (64 atoms): 37 to 62 s each on 16 vCPUs (AMD EPYC, Intel Xeon).", "PBEsol force constants in VASP (64 atoms): 240 s on 16 vCPUs (AMD EPYC)."]}